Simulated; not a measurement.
{"formula": "CaRu2Ge2", "space_group": "I4/mmm", "property": "dilute substitutional solute", "of": {"solute": "Si"}, "method": {"name": "r²SCAN supercell, relaxed in a fixed cell and corrected for its strain", "program": "dft", "known_error": "In pure non-magnetic metals, plain r²SCAN missed 22 measured heats of solution by 0.13 eV on average and up to 0.5, 32 changes of volume by 0.6 Å³ and up to 3.8, with transition metals' the worst, and 18 bindings with a vacancy by 0.07 eV and up to 0.2, and all three heats at saturation were 0.3 to 0.7 eV too high; no compound was checked."}, "notes": ["One atom of Si took the place of one of Ge or Ca or Ru in a supercell of 50 atoms that repeats every 9.5 Å, and the atoms were relaxed in the fixed cell. Each of three unlike sites was calculated."], "caution": "Some of these results are doubtful; see the notes after them.", "values": {"replaces": "Ge", "heat_of_solution_from_its_element_eV": -1.59, "chemical_potential_of_the_replaced_atom_for_that_heat_from_its_element_eV": -1.0, "heat_of_solution_at_saturation_eV": -0.02, "change_of_volume_Å3_per_solute_atom": -2.5}, "structure": {"cell": {"a": 4.259, "c": 9.948}, "sites": [["Ca", "2a", 0, 0, 0], ["Ru", "4d", 0, 0.5, 0.25], ["Ge", "4e", 0, 0, 0.3662]], "relaxed_in": "r²SCAN", "starting_structure": "a calculated one from the Materials Project"}, "ground_state": {"method": "r²SCAN", "program": "dft", "energy_above_hull_meV_per_atom": 0, "magnetic_order": "none"}, "notes_on_the_results": {"notes": ["Its heat of solution on Ge is −1.59 eV, counted from Si (space group Fd-3m), so dissolving it gives off heat. That is for the growth of the host that favours the solute most, with a chemical potential, counted from the element at 0 K, of −1.00 eV for Ge, in equilibrium with elemental Ru and solid CaRuGe from OQMD. The heat would be 1.19 eV on Ca and 1.20 eV on Ru, in the growth that favours each. So those differences needn't be site preferences. The Si prefers the site of Ge to that of Ru by 3.34 eV where the host is grown poorest in Ge, the site of Ge to that of Ca by 2.33 eV where it is poorest in Ca, and the site of Ge to that of Ru by 1.96 eV where it is poorest in Ru. At saturation the heat on Ge is −0.02 eV, with chemical potentials, counted from the elements at 0 K, of −0.78 eV for Si and −0.21 eV for Ge, in equilibrium with solid CaRu₂GeSi from our own calculations. That heat depends on how stable solid CaRu₂GeSi really is, for which only a predicted structure was used. With little or no cost even then, it may dissolve far beyond the dilute limit, or form a compound that isn't listed.", "With the Si on Ge, relaxing moves the nearest atoms: 4 Ru by 0.03 Å inwards; 1 Ge by 0.08 Å inwards. The Si ends 0.11 Å off the site, and as nearest neighbours has 4 Ru at 2.35 Å and 1 Ge at 2.69 Å. By the cell's stress and the host's bulk modulus, each atom of Si would shrink the crystal by 2.5 Å³, or 14% of a mean atom's volume. This state has no moments, and no run started with one on the solute.", "On Ca the Si would change the volume by −1.5 Å³, ends 1.24 Å off the site, and has 4 Ru at 2.40 Å and 1 Ge at 2.53 Å. On Ru it would change the volume by −0.8 Å³, and has 4 Ge at 2.51 to 2.59 Å and 2 Ru at 2.82 Å.", "No site between the atoms was calculated. Each cell was relaxed again after the Si had been pushed 0.3 Å off its place, so that no symmetry could hold it. That lowered the cell's energy by 1.40 eV for the lone Si on Ca, and the results above are for that form. A lower form may still have been missed. Zero-point motion and the entropy of vibrations are left out.", "The remaining notes are on the crystal's structure and ground state.", "Learned potentials relaxed some other structures of this formula and put them higher, and DFT didn't calculate them, so one may still be lower."]}, "run_times": {"this_property": ["Choice of a supercell: 2 s on 16 vCPUs (AMD EPYC).", "r²SCAN single point, 3 runs (5 atoms, 1,800 k-points): 45 to 52 s each on 4 vCPUs (AMD EPYC), summing to 2.5 min.", "r²SCAN single point, 8 runs (50 atoms): from 49 s (18 k-points, spin-polarised) to 4.9 min (180 k-points) on 16 vCPUs (AMD EPYC), summing to 20 min.", "r²SCAN relaxation in a fixed cell, 10 runs (50 atoms, 18 k-points): from 31 s (4 steps) to 80 s (9 steps) on 16 vCPUs, summing to 8.6 min.", "Together these used 7.7 vCPU-hours.", "Its runs, timed or not, include those on the perfect crystal, but not any shared ones behind its elements' energies and its competing phases."]}}